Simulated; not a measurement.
{"formula": "ScMgIrSn", "space_group": "F-43m", "property": "Bader charges", "method": {"name": "r²SCAN, with Bader's analysis of the density", "program": "our DFT code", "known_error": "In our tests on over 100 crystals, our DFT code's and VASP's mean charges of an element differed by 0.01 e in the median, and by about 0.3 e at most, in perchlorates, where our DFT code's match a calculation with all the electrons."}, "notes": ["A Bader charge is not an oxidation state: in a salt it's usually smaller, and in an alloy it also counts how the atoms share the space.", "Our own script averages the atoms' charges, and gives any maximum of the density on a bond between two like atoms of a non-metal or metalloid to those atoms.", "The values leave out spin–orbit coupling.", "The remaining notes are on the crystal's structure and ground state.", "In an intermetallic compound, boride, carbide or silicide of a transition metal, the gap in r²SCAN can be too wide as well as too narrow."], "structure": {"cell": {"a": 6.562}, "sites": [["Sc", "4a", 0, 0, 0], ["Mg", "4c", 0.25, 0.25, 0.25], ["Ir", "4d", 0.75, 0.75, 0.75], ["Sn", "4b", 0.5, 0.5, 0.5]], "relaxed_in": "r²SCAN", "starting_structure": "a calculated one from the Open Quantum Materials Database"}, "values": {"mean_charges_e": {"Sc": 1.41, "Mg": 1.56, "Ir": -2.43, "Sn": -0.55}, "mean_basin_volumes_Å3": {"Sc": 11.2, "Mg": 5.8, "Ir": 29.6, "Sn": 24.0}}, "ground_state": {"method": "r²SCAN", "program": "our DFT code", "energy_above_hull_meV_per_atom": 102, "magnetic_order": "none"}, "run_times": {"this_property": ["Our DFT code, r²SCAN single point with Bader charges (4 atoms, 8×8×8 k-mesh): 8 s on 4 vCPUs (AMD EPYC)."]}}